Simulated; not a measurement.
{"formula": "Tl2Cd2(SO4)3", "space_group": "P2_13", "property": "the elastic constants, and the bulk, shear and Young's moduli", "method": {"name": "small strains, starting from the crystal as relaxed in optB88-vdW", "program": "VASP 6.6.1", "run_in": "optB88-vdW", "as_run": ["VASP strained the relaxed crystal, in optB88-vdW."], "in_general": "The cell is strained slightly along each independent direction, its atoms are relaxed, and the elastic constants are read from the stresses, in the ground state's own method and magnetic order. The moduli are Hill's means for a dense polycrystal at 0 K. They say how a perfect crystal gives at first, and nothing of when it yields or breaks. Our DFT code, VASP or ABINIT gives the forces and stresses, and our own scripts fit the constants to them. Outside our DFT code they also relax the atoms, and they correct VASP's stress for its cutoff."}, "notes": ["VASP strained the relaxed crystal, in optB88-vdW."], "values": {"bulk_modulus_in_GPa": 33, "shear_modulus_in_GPa": 20, "Young's_modulus_in_GPa": 50}, "structure": {"cell": {"a": 10.382}, "sites": [["Tl", "4a", 0.0589, 0.0589, 0.0589], ["Tl", "4a", 0.8192, 0.8192, 0.8192], ["Cd", "4a", 0.3366, 0.3366, 0.3366], ["Cd", "4a", 0.5828, 0.5828, 0.5828], ["S", "12b", 0.0145, 0.229, 0.3781], ["O", "12b", 0.0232, 0.5948, 0.1622], ["O", "12b", -0.0012, 0.0537, 0.7646], ["O", "12b", 0.0281, 0.8217, 0.2226], ["O", "12b", 0.0986, 0.8447, 0.7338]], "relaxed_in": "optB88-vdW", "starting_structure": "a measured one from the Crystallography Open Database"}, "notes_on_the_results": {"notes": ["Elastic constants in GPa (atoms relaxed under strains of about 1%): C₁₁ = 62.7, C₁₂ = 18.0, C₄₄ = 18.4.", "A polycrystal, by Hill's mean: bulk modulus 32.9 GPa, shear modulus 19.9 GPa, Young's modulus 49.7 GPa, Poisson's ratio 0.25."]}, "run_times": {"this_calculation": ["The learned potential PET-OMat, finite-difference Hessian to precondition DFT's relaxation, 3 runs (76 atoms): 19 to 78 s each on 4 vCPUs (AMD EPYC), summing to 2.9 min.", "VASP, optB88-vdW relaxation in a fixed cell for the elastic constants, 3 runs (76 atoms, 3×3×3 k-mesh): from 15 min (2 steps) to 8.7 h (17 steps) on 32 vCPUs, summing to 11 h.", "Together these used 353 vCPU-hours."]}}